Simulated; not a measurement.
{"material": "amorphous SiO₂/largely crystalline HfO₂ with an oxide layer of 50% Gd and 50% Ho", "family": "dipole layers between amorphous silica and largely crystalline hafnia", "design": {"dopant": "Ho", "codopant": "Gd", "share": 50}, "added_cations_1e14_per_cm2": {"Gd": 3.63, "Ho": 3.63}, "method": "Learned potentials made this structure. NEP89 quenched the two films, and PET-MAD relaxed them, and then, with every mass set to 25 u, melted the middle of the stack at 5000 K, held it at 3200 K for 4.5 ps, cooled it to 1400 K in 9 ps and then to 100 K, and relaxed it. r²SCAN in VASP at 420 eV (PAW, Γ point, dipole correction) then relaxed it for up to 12 steps, towards 0.12 eV/Å. Atoms tagged 0 stayed where the potentials put them, and those tagged 2 moved as one body. A threshold shift is the vacuum step of a blank, which is the same stack with a layer of HfO₂, less this stack's. The learned potential is poor for open 4f shells, so it melted Y in place of Gd, and only the DFT relaxation tells the two apart. There Gd is trivalent, with its 4f electrons held in the core, so their levels are left out of the gap. The learned potential is poor for open 4f shells, so it melted Y in place of Ho, and only the DFT relaxation tells the two apart. There Ho is trivalent, with its 4f electrons held in the core, so their levels are left out of the gap. Our DFT code has no PAW file of Eu, Gd or Yb with 4f in the core, so VASP calculated these cells. The undoped ones are our DFT code's.", "check_against_measurements": "This method missed its check: for six elements, differences between mean shifts were 0.32 V off, where 0.25 was allowed and predicting no change gives 0.44. That supports a large change's direction, and not its size. The other quantities are unchecked. Measured with Gd alone, in other stacks: about −0.35 V from a cap of unknown dose, though +0.11 V without the gate's silicon overlayer (Caraveo-Frescas et al., Applied Physics Letters, 2012). No measured shift was compared for Ho.", "limits": "There is no silicon channel, gate metal or fixed charge, and the layer was put at the interface by hand. The potentials have no explicit long-range electrostatics. PET-MAD's energies favour large dipoles more than r²SCAN's do, so it probably exaggerates differences between layers. The slab's free faces can set its gap. The melt's height is fixed by an assumed volume for each oxide, which the added thickness mostly repeats.", "note": "This is one small glass. Its step scatters from glass to glass by 0.6 to 1.2 V, depending on the layer, so only the mean of many is a prediction. A state's shares are of its weight inside VASP's PAW spheres, and another division would give other shares.", "caution": "Some of these results are doubtful; see the notes after them.", "zero_of_the_shifts": "The blank only adds HfO₂ to HfO₂, which should shift nothing, yet its vacuum step lies 0.26 ± 0.05 V from that of the stack with no layer, for an unknown cause. So the zero of these shifts is unsure by about that much, and those from the blank were mostly more negative than the measured ones.", "threshold_shift_of_all_cells_V": {"mean": -0.358, "standard_error": 0.07, "cells": 127, "mean_from_the_stack_with_no_layer": -0.099}, "r2SCAN": {"vacuum_step_hafnia_less_silica_eV": -0.794, "slab_gap_eV": 4.091, "highest_filled_state_shares": {"O": 0.94, "Si": 0.0, "Hf": 0.05, "Gd": 0.0, "Ho": 0.0}, "lowest_empty_state_shares": {"O": 0.23, "Si": 0.02, "Hf": 0.53, "Gd": 0.13, "Ho": 0.1}, "threshold_shift_V": -0.908, "largest_force_left_eV_per_angstrom": 0.194, "dopants": {"Gd": {"effective_coordination_number": 5.07, "oxygen_bond_angstrom": 2.297, "share_of_its_oxygens_on_Si": 0.39, "share_of_its_oxygens_on_Hf": 0.67}, "Ho": {"effective_coordination_number": 5.02, "oxygen_bond_angstrom": 2.23, "share_of_its_oxygens_on_Si": 0.47, "share_of_its_oxygens_on_Hf": 0.59}}, "Si_O_Si_bridges": 40, "oxygens_on_one_Si": 16, "O_O_bonds": 0}, "structure_from_the_learned_potentials": {"cell_angstrom": [10.5, 10.5, 29.0], "elements": "O O O O O Si Si Si Si O Si Si O O O O O O O O Si Si O O Si Si O O O O Si O O Si Si O O Si O O Si Si Si Si O Si O O O O O O Si Si O O O Si O O O O O Si O O O O O Si O O Hf O Hf Hf Hf Hf O O O O O O O O O O O Hf O O O O O O O O O O O O O O Hf Hf Hf O O O O O Hf Hf Hf O O O O O Hf Hf Hf Hf Hf Hf O Hf O Hf Hf O O O O O Hf Hf O O Hf O O O Gd O Ho Gd O Gd O O O Gd O O Ho Ho O O O O O Ho", "tags": "01101001111001001110010101100011110000111111101110000111000000000011100122111121112121122122212112121221121221212121121212212222112211112122211211111111111111111111", "positions_angstrom": [[1.5, 6.109, 8.603], [8.255, 1.051, 12.04], [10.365, 9.951, 11.866], [9.453, 1.032, 5.276], [4.282, 6.922, 12.263], [4.208, 8.184, 6.281], [9.647, 2.476, 6.071], [8.536, 6.135, 10.953], [0.539, 8.475, 11.741], [4.115, 9.356, 10.802], [6.848, 4.021, 9.423], [3.072, 6.487, 8.47], [7.533, 4.379, 7.972], [6.955, 4.869, 13.566], [8.498, 3.562, 5.658], [2.8, 2.696, 7.595], [2.238, 1.635, 9.881], [0.196, 2.025, 11.49], [5.034, 9.854, 16.599], [9.347, 2.106, 7.634], [7.524, 4.675, 6.386], [8.358, 5.609, 13.799], [7.769, 8.031, 7.715], [1.975, 3.907, 11.579], [6.704, 9.218, 7.745], [0.109, 6.847, 8.984], [4.201, 10.394, 19.533], [3.265, 4.152, 5.511], [8.193, 6.123, 6.001], [9.105, 8.671, 5.475], [1.814, 2.338, 11.29], [3.935, 1.689, 14.908], [9.309, 0.489, 9.743], [6.939, 1.802, 11.329], [9.963, 10.041, 5.787], [0.976, 9.902, 5.268], [5.645, 8.907, 6.56], [2.952, 1.328, 8.46], [6.057, 0.509, 10.893], [2.654, 1.517, 12.434], [5.642, 5.087, 17.048], [3.548, 7.886, 11.187], [9.69, 0.785, 11.269], [2.527, 1.627, 14.048], [9.539, 5.858, 9.7], [2.338, 2.895, 6.038], [6.066, 2.674, 12.351], [3.581, 6.822, 9.96], [7.239, 5.21, 10.556], [3.351, 7.867, 7.634], [0.69, 3.065, 5.906], [9.98, 10.101, 7.41], [4.397, 5.188, 6.149], [5.077, 10.248, 9.863], [5.926, 9.099, 9.134], [2.143, 8.323, 11.828], [5.934, 4.643, 5.946], [2.359, 10.478, 5.883], [3.961, 5.355, 7.717], [3.424, 9.337, 5.461], [2.252, 0.192, 7.515], [2.692, 1.472, 5.288], [4.458, 0.77, 8.723], [8.807, 7.499, 6.608], [10.143, 7.243, 7.471], [4.354, 6.725, 5.534], [0.273, 7.959, 10.191], [7.515, 2.636, 10.044], [5.293, 3.959, 9.742], [9.003, 0.622, 8.191], [7.481, 0.161, 7.761], [8.039, 7.594, 11.34], [4.068, 4.999, 23.303], [5.218, 3.248, 23.728], [3.147, 8.655, 19.689], [3.638, 5.227, 19.734], [9.127, 3.882, 16.612], [8.192, 8.517, 19.642], [10.468, 3.258, 23.732], [9.321, 10.114, 18.734], [4.33, 7.126, 19.762], [1.367, 3.042, 20.078], [2.776, 3.256, 23.679], [7.087, 1.177, 17.794], [5.539, 4.999, 21.914], [9.855, 7.558, 19.023], [4.02, 3.182, 19.633], [5.538, 8.501, 21.912], [10.465, 10.257, 23.727], [4.06, 6.724, 14.353], [8.023, 10.255, 23.677], [8.065, 8.505, 21.72], [5.539, 1.502, 21.909], [5.561, 8.12, 14.058], [2.773, 10.253, 23.674], [0.597, 4.362, 16.786], [2.642, 5.106, 18.046], [2.817, 1.508, 21.719], [2.65, 1.425, 17.512], [2.816, 8.506, 21.715], [5.492, 5.177, 18.656], [5.215, 10.252, 23.724], [5.213, 6.75, 23.727], [7.15, 6.82, 20.116], [1.0, 7.985, 15.056], [1.404, 10.258, 22.201], [2.752, 1.734, 19.605], [8.066, 5.004, 21.722], [10.464, 6.754, 23.728], [0.69, 7.165, 16.896], [8.022, 6.758, 23.678], [7.307, 4.982, 17.074], [6.657, 3.252, 22.202], [5.874, 10.317, 18.394], [1.407, 3.258, 22.204], [1.481, 10.067, 19.974], [9.549, 2.224, 17.595], [8.068, 1.507, 21.721], [2.47, 9.058, 17.774], [8.025, 3.255, 23.679], [0.672, 5.78, 18.324], [4.066, 8.501, 23.3], [9.316, 8.504, 23.305], [7.481, 5.014, 19.376], [6.653, 6.751, 22.203], [9.319, 5.004, 23.306], [2.772, 6.756, 23.67], [4.071, 1.501, 23.303], [1.739, 6.696, 19.94], [3.134, 10.305, 16.24], [6.654, 10.253, 22.202], [0.288, 8.506, 21.915], [7.104, 3.236, 20.064], [6.973, 8.644, 18.037], [1.695, 2.99, 14.462], [4.913, 3.795, 16.444], [9.32, 1.507, 23.306], [0.422, 9.052, 18.148], [0.289, 1.51, 21.916], [2.817, 5.001, 21.717], [1.402, 6.755, 22.199], [9.327, 4.852, 18.612], [7.695, 9.786, 14.919], [0.288, 5.006, 21.913], [8.7, 0.651, 16.274], [1.846, 0.322, 14.709], [7.378, 8.82, 13.012], [0.882, 4.71, 13.354], [9.483, 4.866, 14.724], [8.529, 1.587, 19.487], [8.11, 7.117, 14.346], [4.372, 4.784, 13.857], [5.164, 6.39, 16.174], [5.213, 4.814, 11.805], [0.028, 9.537, 16.237], [2.904, 8.462, 15.154], [2.631, 3.436, 16.532], [5.936, 3.06, 14.581], [0.107, 7.832, 13.178], [7.04, 10.239, 20.117], [1.988, 6.218, 14.423], [7.974, 2.597, 15.427], [9.227, 5.493, 12.329], [6.651, 8.132, 15.917]]}, "structure_after_r2SCAN": {"cell_angstrom": [10.5, 10.5, 29.0], "elements": "O O O O O Si Si Si Si O Si Si O O O O O O O O Si Si O O Si Si O O O O Si O O Si Si O O Si O O Si Si Si Si O Si O O O O O O Si Si O O O Si O O O O O Si O O O O O Si O O Hf O Hf Hf Hf Hf O O O O O O O O O O O Hf O O O O O O O O O O O O O O Hf Hf Hf O O O O O Hf Hf Hf O O O O O Hf Hf Hf Hf Hf Hf O Hf O Hf Hf O O O O O Hf Hf O O Hf O O O Gd O Ho Gd O Gd O O O Gd O O Ho Ho O O O O O Ho", "tags": "01101001111001001110010101100011110000111111101110000111000000000011100122111121112121122122212112121221121221212121121212212222112211112122211211111111111111111111", "positions_angstrom": [[1.5, 6.109, 8.603], [8.337, 1.144, 12.016], [10.466, 10.02, 11.795], [9.453, 1.032, 5.276], [4.282, 6.875, 12.232], [4.208, 8.184, 6.281], [9.647, 2.476, 6.071], [8.459, 6.102, 10.864], [0.552, 8.503, 11.675], [4.18, 9.349, 10.828], [6.814, 3.998, 9.394], [3.072, 6.487, 8.47], [7.533, 4.379, 7.972], [6.995, 4.82, 13.595], [8.498, 3.562, 5.658], [2.8, 2.696, 7.595], [2.185, 1.599, 9.834], [0.295, 2.109, 11.514], [5.302, 9.854, 16.43], [9.347, 2.106, 7.634], [7.524, 4.675, 6.386], [8.396, 5.593, 13.696], [7.769, 8.031, 7.715], [2.271, 3.893, 11.51], [6.704, 9.218, 7.745], [0.09, 6.828, 8.972], [4.501, 10.427, 19.302], [3.265, 4.152, 5.511], [8.193, 6.123, 6.001], [9.105, 8.671, 5.475], [1.923, 2.337, 11.246], [4.112, 1.631, 14.746], [9.357, 0.553, 9.739], [6.993, 1.809, 11.281], [9.963, 10.041, 5.787], [0.976, 9.902, 5.268], [5.645, 8.907, 6.56], [2.952, 1.328, 8.46], [6.164, 0.476, 10.84], [2.81, 1.452, 12.292], [5.91, 5.046, 16.868], [3.586, 7.879, 11.172], [9.772, 0.868, 11.256], [2.697, 1.53, 13.906], [9.496, 5.832, 9.63], [2.338, 2.895, 6.038], [6.051, 2.652, 12.267], [3.621, 6.8, 9.948], [7.121, 5.208, 10.508], [3.351, 7.867, 7.634], [0.69, 3.065, 5.906], [9.98, 10.101, 7.41], [4.397, 5.188, 6.149], [5.105, 10.249, 9.86], [5.909, 9.08, 9.115], [2.156, 8.327, 11.727], [5.934, 4.643, 5.946], [2.359, 10.478, 5.883], [3.961, 5.355, 7.717], [3.424, 9.337, 5.461], [2.252, 0.192, 7.515], [2.692, 1.472, 5.288], [4.458, 0.77, 8.723], [8.807, 7.499, 6.608], [10.143, 7.243, 7.471], [4.354, 6.725, 5.534], [0.24, 7.962, 10.149], [7.552, 2.648, 10.002], [5.252, 3.81, 9.619], [9.003, 0.622, 8.191], [7.481, 0.161, 7.761], [8.029, 7.592, 11.208], [4.367, 4.965, 23.046], [5.517, 3.214, 23.471], [3.471, 8.695, 19.455], [3.884, 5.242, 19.479], [9.4, 3.855, 16.412], [8.47, 8.485, 19.409], [10.767, 3.224, 23.475], [9.623, 10.072, 18.583], [4.586, 7.136, 19.47], [1.641, 3.008, 19.836], [3.075, 3.222, 23.422], [7.417, 1.172, 17.575], [5.838, 4.966, 21.657], [10.125, 7.511, 18.819], [4.292, 3.204, 19.405], [5.836, 8.467, 21.655], [10.764, 10.223, 23.47], [4.184, 6.715, 14.298], [8.322, 10.222, 23.42], [8.364, 8.471, 21.463], [5.838, 1.469, 21.652], [5.648, 8.124, 13.922], [3.072, 10.219, 23.418], [0.861, 4.397, 16.471], [2.901, 5.071, 17.781], [3.116, 1.474, 21.463], [2.932, 1.457, 17.287], [3.114, 8.473, 21.458], [5.761, 5.154, 18.474], [5.514, 10.218, 23.468], [5.512, 6.716, 23.47], [7.436, 6.792, 19.866], [1.212, 8.078, 14.899], [1.702, 10.224, 21.945], [3.066, 1.75, 19.362], [8.365, 4.97, 21.465], [10.763, 6.72, 23.471], [0.982, 7.198, 16.716], [8.32, 6.724, 23.421], [7.569, 4.933, 16.884], [6.956, 3.218, 21.945], [6.199, 10.341, 18.191], [1.706, 3.224, 21.947], [1.768, 10.026, 19.759], [9.908, 2.195, 17.321], [8.367, 1.473, 21.464], [2.739, 9.088, 17.58], [8.324, 3.221, 23.422], [0.943, 5.756, 18.071], [4.365, 8.467, 23.043], [9.615, 8.471, 23.048], [7.761, 4.983, 19.153], [6.952, 6.718, 21.946], [9.618, 4.97, 23.049], [3.071, 6.723, 23.414], [4.37, 1.468, 23.046], [2.016, 6.615, 19.694], [3.416, 10.298, 16.07], [6.953, 10.219, 21.945], [0.587, 8.473, 21.658], [7.396, 3.212, 19.825], [7.282, 8.67, 17.795], [1.827, 2.866, 14.32], [5.194, 3.733, 16.286], [9.619, 1.473, 23.05], [0.707, 9.018, 17.996], [0.588, 1.476, 21.659], [3.116, 4.968, 21.461], [1.701, 6.722, 21.942], [9.61, 4.806, 18.368], [7.824, 9.768, 14.709], [0.586, 4.972, 21.656], [8.989, 0.604, 16.017], [2.062, 0.186, 14.53], [7.381, 8.796, 12.863], [1.031, 4.7, 13.344], [9.591, 4.91, 14.584], [8.914, 1.607, 19.26], [8.148, 7.118, 14.18], [4.284, 4.721, 13.841], [5.388, 6.352, 16.024], [4.845, 4.641, 11.679], [0.265, 9.533, 16.102], [3.146, 8.44, 15.048], [2.932, 3.436, 16.264], [6.207, 2.999, 14.467], [0.144, 7.882, 13.117], [7.323, 10.204, 19.886], [2.099, 6.298, 14.278], [8.239, 2.575, 15.216], [9.191, 5.465, 12.208], [6.809, 8.129, 15.746]]}, "notes_on_the_results": {"known_limit": "Where our DFT code holds a lanthanide's 4f shell in the core, it uses pslibrary's PAW files with an added f projector. That projector was set by agreement with VASP, so a repeat in VASP isn't wholly independent. "}, "run_times": ["melt and quench of 2 cells with the learned potential PET-MAD, 64 runs (164 atoms): 2,110 to 5,670 s each on 4 vCPUs (AMD EPYC, Intel Xeon).", "r²SCAN relaxation in VASP, 128 runs (164 atoms): 1,532 to 10,243 s each on 16 vCPUs (AMD EPYC, Intel Xeon).", "HSE06 single point in VASP, 4 runs (164 atoms): 1,679 to 2,540 s each on 16 vCPUs (AMD EPYC, Intel Xeon)."]}